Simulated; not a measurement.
{"formula": "Y2Ge2O7", "space_group": "Fd-3m", "property": "core-level binding energy in X-ray photoemission", "of": {"line": "Y 3d5/2"}, "method": {"name": "HSE06 without the valence electrons' spin–orbit coupling, with a core electron taken out of one atom in a supercell of 88 atoms, and the valence electrons relaxed (ΔSCF)", "program": "dft", "known_error": "In our tests without moments, this calculation in HSE06 put 15 measured lines of elements past Ti too low by 0.4 to 2.8 eV, so only differences between one element's crystals should be set against measurements."}, "notes": ["The hole leaves the supercell charged. The DFT code adds 0.50 eV for its periodic images, with the electrons' permittivity of 4.1 that it gives in r²SCAN.", "Counted from the valence band's top, an energy tells as much of that top as of the atom's charge, and a spectrum that is counted from the Fermi level would lie higher.", "The energies are the calculation's own, with no measured line to set their scale. In the supercell, the DFT code's search for a lower state of the electrons was off. Satellites, vibrations and surfaces are left out.", "The remaining notes are on the crystal's structure and ground state.", "The gap in r²SCAN is typically 20 to 30% too narrow, by our tests."], "structure": {"origin_choice": 2, "cell": {"a": 9.915}, "sites": [["Y", "16c", 0, 0, 0], ["Ge", "16d", 0.5, 0.5, 0.5], ["O", "8a", 0.125, 0.125, 0.125], ["O", "48f", 0.4236, 0.125, 0.125]], "relaxed_in": "r²SCAN", "starting_structure": "a calculated one from the Materials Project"}, "values": {"binding_energy_from_the_valence_band_top_eV": 153.25, "counted_from": "the valence band's top"}, "ground_state": {"method": "r²SCAN", "program": "dft", "energy_above_hull_meV_per_atom": 0, "magnetic_order": "none"}, "notes_on_the_results": {"notes": ["The same calculation in plain r²SCAN gives 155.32 eV. Part of that difference is the core's own, and alike in all of the element's crystals."]}, "run_times": {"this_property": ["HSE06 single point (22 atoms, 16 k-points): 10 s on 16 vCPUs (AMD EPYC).", "r²SCAN DFPT permittivity and Born charges with their ground state (22 atoms, 4×4×4 k-mesh, further k-points of its own for the field's response): 13 s on 16 vCPUs (AMD EPYC).", "pydefect, image-charge correction: 2 s on 4 vCPUs (AMD EPYC).", "HSE06 ΔSCF core-level binding energy from a ground state and a spin-polarised core-hole run (88 atoms, 4 k-points): 16 min on 16 vCPUs (AMD EPYC).", "r²SCAN single point (22 atoms, 16 k-points): 5 s on 4 vCPUs (AMD EPYC).", "r²SCAN ΔSCF core-level binding energy from a ground state and a spin-polarised core-hole run (88 atoms, 4 k-points): 42 s on 16 vCPUs (AMD EPYC).", "Together these used 4.5 vCPU-hours."]}}